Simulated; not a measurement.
{"formula": "Sr2PdZnAl6", "space_group": "R-3", "property": "electric field gradients and quadrupole couplings", "method": {"name": "r²SCAN", "program": "our DFT code", "known_error": "In our tests on 74 crystals, 83 quadrupole couplings of various elements lay typically 10% from the measured ones, and within 25% four times in five, though small ones can be far off."}, "notes": ["The gradients are for atoms at rest. Vzz is the tensor's principal value of largest size. A coupling is the size of eQVzz/h, for the isotope's tabulated quadrupole moment Q (Stone, IAEA, INDC(NDS)-0833, 2021).", "The gradient at Pd is what is left of large parts that cancel. In our repeats of gradients over 0.3 × 10²¹ V/m² that passed our other checks, our DFT code's and VASP's sizes differed by over a quarter at 3 of 36 sites of Pd and 12 of 55 of Pt."], "caution": "Some of these results are doubtful; see the notes after them.", "structure": {"cell": {"a": 6.611, "c": 17.317}, "sites": [["Sr", "6c", 0, 0, 0.1902], ["Pd", "3a", 0, 0, 0], ["Zn", "3b", 0, 0, 0.5], ["Al", "18f", 0.0552, 0.2548, 0.6267]], "relaxed_in": "r²SCAN", "starting_structure": "a calculated one from the Alexandria database"}, "values": {"sites": {"Sr": {"Vzz_1e21_V_per_m2": -7.28, "asymmetry": 0.0, "isotope": "87Sr", "quadrupole_coupling_size_MHz": 53.7, "highest_NQR_line_MHz": 8.95}, "Pd": {"Vzz_1e21_V_per_m2": 0.88, "asymmetry": 0.0, "isotope": "105Pd", "quadrupole_coupling_size_MHz": 14.0, "highest_NQR_line_MHz": 4.19}, "Zn": {"Vzz_1e21_V_per_m2": -1.35, "asymmetry": 0.0, "isotope": "67Zn", "quadrupole_coupling_size_MHz": 4.0, "highest_NQR_line_MHz": 1.2}, "Al": {"Vzz_1e21_V_per_m2": -1.9, "asymmetry": 0.23, "Vzz_axis": "along its bonds to Al and Pd", "isotope": "27Al", "quadrupole_coupling_size_MHz": 6.74, "highest_NQR_line_MHz": 2.0}}}, "ground_state": {"method": "r²SCAN", "program": "our DFT code", "energy_above_hull_meV_per_atom": 93, "magnetic_order": "none"}, "notes_on_the_results": {"notes": ["By Löwdin's projections, Al's p orbital along the axis of Vzz holds 0.80 electrons, and the two across it 0.77 each on average. These counts move charge from anions to cations, so they compare only between sites with like neighbours, and to about 0.03 electron. In our tests an imbalance of under 0.2 electron followed the gradient poorly.", "At Sr, Pd and Zn, a coarser mesh of k-points may change the gradient by up to a quarter, or by 0.04 × 10²¹ V/m² where it is small."]}, "run_times": {"this_property": ["Our DFT code, r²SCAN single point with electric field gradients, 2 runs (10 atoms): 12 s (10×10×10 k-mesh) and 15 s (2,000 k-points) on 16 vCPUs (AMD EPYC).", "Our DFT code, r²SCAN single point (10 atoms, 432 k-points): 8 s on 16 vCPUs (AMD EPYC).", "Together these used 9.3 vCPU-minutes."]}}